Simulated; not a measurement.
{"formula": "Sr4NiRh2C5", "space_group": "C2/m", "property": "plasma frequency and Fermi velocity", "method": {"name": "r²SCAN", "program": "The DFT code and BoltzTraP2 26.3.1", "known_error": "In our tests on 28 metals, its plasma frequencies missed the measured ones by 13% in the median and were mostly too high, most of all in the magnets Fe and FeSn, at 1.7 and 2.6 times the measured."}, "notes": ["BoltzTraP2 interpolated the bands from 5751 irreducible k-points. The sums over the Fermi surface are at 300 K, without spin–orbit coupling. The plasma frequency is Drude's, unscreened. All electrons are taken to have one mean free path λ, which isn't calculated. Correlations that make electrons heavier are left out."], "values": {"plasma_frequency_eV": 1.8, "rms_fermi_velocity_1e5_m_per_s": 2.38, "resistivity_times_mean_free_path_1e-16_ohm_m2": 41.6, "lowest_plasma_frequency_eV": 0.65, "highest_plasma_frequency_eV": 2.61, "resistivity_times_mean_free_path_along_best_axis_1e-16_ohm_m2": 21.6, "resistivity_times_mean_free_path_along_worst_axis_1e-16_ohm_m2": 250}, "structure": {"cell": {"a": 11.652, "b": 3.871, "c": 10.601, "beta": 111.11}, "sites": [["Sr", "4i", 0.0972, 0, 0.3984], ["Sr", "4i", 0.2553, 0, 0.8392], ["Ni", "2a", 0, 0, 0], ["Rh", "4i", 0.4599, 0, 0.1615], ["C", "2b", 0, 0.5, 0], ["C", "4i", 0.3321, 0, 0.3907], ["C", "4i", 0.3964, 0, 0.3145]], "relaxed_in": "r²SCAN", "starting_structure": "a calculated one from the Open Quantum Materials Database"}, "ground_state": {"method": "r²SCAN", "program": "dft", "energy_above_hull_meV_per_atom": 17, "magnetic_order": "none"}, "notes_on_the_results": {"notes": ["The plasma frequency is 2.61 eV along b, 1.60 at 3° from c and 0.65 at 3° from the normal to the bc plane, with a root mean square of 1.80. On their own k-mesh, these sums have 0.41 states per eV and atom at the Fermi level.", "The resistivity times λ is 21.6 × 10⁻¹⁶ Ω m² along b, 45.8 along c and 250 normal to the bc plane, with a harmonic mean of 41.6."]}, "run_times": {"this_property": ["r²SCAN single point with band energies, 13 runs (12 atoms, 200 k-points): from 9 s (bands at 262 k-points) to 41 s (bands at 1,437 k-points) on 16 vCPUs (AMD EPYC), summing to 5.2 min.", "BoltzTraP2, band interpolation and Boltzmann transport, 4 runs (12 atoms, 4 bands): from 2 s (112 irreducible k-points) to 20 s (2,018 irreducible k-points) on 4 vCPUs (AMD EPYC), summing to 30 s.", "BoltzTraP2, band interpolation and Boltzmann transport (12 atoms, 4 bands, 5,751 irreducible k-points): 1.9 min on 32 vCPUs (AMD EPYC).", "Together these used 2.4 vCPU-hours."]}}